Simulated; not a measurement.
{"formula": "V2CrAl", "space_group": "P4/mmm", "property": "altermagnetism and spin splitting", "method": {"name": "r²SCAN", "program": "dft", "known_error": "Its classing of a given order agreed with a second analysis for all 137 antiferromagnets in our tests, so it is as sure as the calculated order and structure."}, "notes": ["In the calculated order, spins are opposed in all of the Cr–V pairs at 2.56 Å and in none of the V–V pairs at 2.69 Å. The real crystal's pattern can be another.", "The remaining notes are on the crystal's structure and ground state.", "r²SCAN puts the magnetic metals Cr, Fe and Co too low in energy beside many of their compounds, so one that has been made can seem unstable, most of all where that element is among its competing phases.", "r²SCAN can give a metal moments that are too large, or that the real one lacks, and can choose the wrong order.", "r²SCAN's large moments on V made several metals' volumes over 5% too large in our tests."], "structure": {"cell": {"a": 3.085, "c": 5.811}, "sites": [["V", "2g", 0, 0, 0.2311], ["Cr", "1c", 0.5, 0.5, 0], ["Al", "1d", 0.5, 0.5, 0.5]], "relaxed_in": "r²SCAN", "starting_structure": "a calculated one from the Alexandria database"}, "values": {"is_altermagnet": false, "largest_spin_moment_within_a_sphere_μB": 1.54}, "ground_state": {"method": "r²SCAN", "program": "dft", "energy_above_hull_meV_per_atom": 102, "magnetic_order": "antiferromagnetic"}, "notes_on_the_results": {"notes": ["It isn't an altermagnet, since a translation takes one spin's atoms to the other's, which makes the two spins' bands the same at every k-point. None of the orders that were searched is one."]}}